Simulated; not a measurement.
{"formula": "GaAl2As3", "space_group": "Cc", "property": "Seebeck coefficient against doping and temperature", "of": {"carriers": "holes"}, "method": {"name": "Boltzmann equation at a constant relaxation time, on r²SCAN's bands with spin–orbit coupling", "program": "The DFT code and BoltzTraP2 26.3.1"}, "notes": ["BoltzTraP2 interpolated the bands from 528 k-points that symmetry leaves distinct, and misses further points near the edges by about 2 meV.", "Each mass is that of one parabolic band with as many holes and the same conductivity or Seebeck coefficient.", "The values without an axis are for grains of all orientations side by side. In so low a symmetry the axes are the conductivity's principal ones, which are found anew at each doping and temperature.", "While one sign of carrier conducts, the coefficient depends on how the relaxation time changes with energy, and not on its length. The second set of values has scattering in proportion to the density of states, which in doped crystals missed measurements by more, nearly always falling short, and sometimes had the wrong sign.", "Doping only moves the Fermi level in the static crystal's bands, which is crude at 10²¹ per cm³. Phonon drag and polarons are left out, and whether the crystal can be so doped or so heated isn't calculated.", "The remaining notes are on the crystal's structure and ground state.", "The gap in r²SCAN is typically 20 to 30% too narrow, by our tests."], "caution": "Some of these results are doubtful; see the notes after them.", "values": {"net_doping_per_cm3": [1e+18, 1e+19, 1e+20, 1e+21], "seebeck_coefficient_microvolt_per_K": {"300 K": [478, 285, 126, 47], "600 K": [595, 398, 216, 89], "900 K": [666, 468, 278, 123]}, "seebeck_coefficient_with_scattering_by_density_of_states_microvolt_per_K": {"300 K": [403, 214, 72, 23], "600 K": [512, 317, 142, 47], "900 K": [580, 383, 197, 70]}, "seebeck_coefficient_by_axis_microvolt_per_K": {"best conducting": {"300 K": [476, 284, 125, 47], "600 K": [594, 398, 216, 89], "900 K": [667, 469, 279, 124]}, "second": {"300 K": [477, 284, 127, 46], "600 K": [596, 399, 215, 90], "900 K": [664, 467, 276, 123]}, "third": {"300 K": [481, 288, 126, 47], "600 K": [595, 398, 216, 88], "900 K": [666, 469, 278, 122]}}, "conductivity_over_relaxation_time_1e18_per_ohm_m_s": {"300 K": [0.053, 0.53, 5.0, 45], "600 K": [0.049, 0.49, 4.8, 45], "900 K": [0.047, 0.47, 4.7, 44]}, "conductivity_over_relaxation_time_by_axis_1e18_per_ohm_m_s": {"best conducting": {"300 K": [0.054, 0.54, 5.0, 45], "600 K": [0.05, 0.5, 4.8, 45], "900 K": [0.048, 0.48, 4.7, 45]}, "second": {"300 K": [0.053, 0.53, 5.0, 44], "600 K": [0.049, 0.49, 4.8, 45], "900 K": [0.047, 0.47, 4.6, 44]}, "third": {"300 K": [0.053, 0.52, 4.9, 44], "600 K": [0.049, 0.49, 4.8, 44], "900 K": [0.047, 0.47, 4.6, 44]}}, "undoped_seebeck_coefficient_microvolt_per_K": {"900 K": -204}, "undoped_seebeck_coefficient_with_scattering_by_density_of_states_microvolt_per_K": {"900 K": -241}, "undoped_seebeck_coefficient_by_axis_microvolt_per_K": {"best conducting": {"900 K": -252}, "second": {"900 K": -194}, "third": {"900 K": -161}}, "undoped_conductivity_over_relaxation_time_1e18_per_ohm_m_s": {"900 K": 0.00027}, "undoped_conductivity_over_relaxation_time_by_axis_1e18_per_ohm_m_s": {"best conducting": {"900 K": 0.00028}, "second": {"900 K": 0.00026}, "third": {"900 K": 0.00026}}, "undoped_carriers_of_each_sign_per_cm3": {"900 K": 2400000000000000.0}, "fermi_level_below_the_valence_band_top_eV": {"300 K": [-0.07, -0.01, 0.08, 0.3], "600 K": [-0.21, -0.09, 0.05, 0.29], "900 K": [-0.38, -0.2, -0.01, 0.27]}, "conductivity_mass_in_electron_masses": {"300 K": [0.53, 0.53, 0.57, 0.63], "600 K": [0.57, 0.57, 0.59, 0.63], "900 K": [0.6, 0.6, 0.6, 0.64]}, "seebeck_mass_in_electron_masses": {"300 K": [0.89, 0.91, 1.0, 1.6], "600 K": [1.1, 1.1, 1.2, 1.6], "900 K": [1.3, 1.3, 1.3, 1.6]}, "highest_power_factor_over_relaxation_time_1e10_W_per_m_K2_s": {"300 K": 9.8, "600 K": 35, "900 K": 67}, "doping_at_that_power_factor_per_cm3": {"300 K": 1e+21, "600 K": 1e+21, "900 K": 1e+21}, "seebeck_coefficient_at_that_power_factor_microvolt_per_K": {"300 K": 47, "600 K": 89, "900 K": 123}, "with_a_coefficient_of_at_least_100_microvolt_per_K": {"highest_power_factor_over_relaxation_time_1e10_W_per_m_K2_s": {"300 K": 8.4, "600 K": 34}, "doping_at_that_power_factor_per_cm3": {"300 K": 2e+20, "600 K": 7e+20}, "seebeck_coefficient_at_that_power_factor_microvolt_per_K": {"300 K": 100, "600 K": 102}}, "gap_of_these_bands_eV": 1.69}, "structure": {"cell": {"a": 6.948, "b": 12.043, "c": 6.948, "beta": 109.41}, "sites": [["Ga", "4a", 0, 0.0831, 0], ["Al", "4a", 0.0001, 0.2499, 0.4999], ["Al", "4a", 0.4993, 0.0834, 0.4999], ["As", "4a", 0.3745, 0.4166, 0.1248], ["As", "4a", 0.3749, 0.2501, 0.6251], ["As", "4a", 0.3752, 0.0834, 0.125]], "relaxed_in": "r²SCAN", "starting_structure": "a calculated one from the Alexandria database"}, "ground_state": {"method": "r²SCAN", "program": "dft", "energy_above_hull_meV_per_atom": 3, "magnetic_order": "none"}, "notes_on_the_results": {"notes": ["The bands have a gap of 1.69 eV, against a gap of 1.79 eV without spin–orbit coupling.", "Within 0.3 eV of their top, the valence bands have maxima at Γ (one valley, shared by 2 bands).", "The undoped values hang on the gap, and the coefficient above all on the assumption that electrons and holes have the same relaxation time. At 900 K they hold only for a perfect crystal, since a real one's defects can outnumber so few carriers. At 900 K the coefficient can be tens of μV/K off, since the sums count no state over 18 kT from the Fermi level. At 300 and 600 K the gap is too wide for the sums to give them.", "The highest power factor is sought among the dopings of 10¹⁷ to 10²¹ per cm³ that give the coefficient the carriers' own sign, and leave the Fermi level within 0.5 eV of the gap. At 300, 600 and 900 K it is still rising at one of those limits. At 300 and 600 K its coefficient is under 100 μV/K in size, so the carriers' own conduction of heat would leave a poor thermoelectric."], "on_the_method": {"known_error": "In our only tests with gaps over 1 eV in r²SCAN, on three oxides and TiCoSb, whose gaps reach 2.2 eV, it fell short of all 14 measured coefficients, typically by a third."}}, "run_times": {"this_property": ["r²SCAN+SOC single point with band energies, 4 runs (12 atoms, 36 k-points): from 21 s (bands at 5 k-points) to 3.4 min (bands at 250 k-points) on 16 vCPUs (AMD EPYC), summing to 6.8 min.", "BoltzTraP2, band interpolation and Boltzmann transport (12 atoms, 20 bands, 528 irreducible k-points): 37 s on 4 vCPUs (AMD EPYC).", "BoltzTraP2, band interpolation and search for valleys (12 atoms, 20 bands, 528 irreducible k-points): 23 s on 4 vCPUs (AMD EPYC).", "Together these used 1.9 vCPU-hours."]}}